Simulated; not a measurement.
{"formula": "V2NiPt3", "space_group": "Pmm2", "property": "electric field gradients and quadrupole couplings", "method": {"name": "r²SCAN", "program": "our DFT code", "known_error": "In our tests on 74 crystals, none a known magnet or with a U, 83 quadrupole couplings lay typically 10% from the measured ones, but small ones can be far off, and in four salts with nearly degenerate d orbitals Fe's Mössbauer splittings were mostly 1.6 to 3 times too large."}, "notes": ["The gradients are for atoms at rest. Vzz is the tensor's principal value of largest size. A coupling is the size of eQVzz/h, for the isotope's tabulated quadrupole moment Q (Stone, IAEA, INDC(NDS)-0833, 2021). A site's number counts its element's sites in the structure's order. The gradients are calculated with harder PAW data than usual, which can change the gradients at elements other than Pt by about a tenth.", "Spin–orbit coupling is left out, which can move the gradients at and beside Pt. In our tests it moved some heavy elements' by next to nothing, and Bi's in Bi₂Se₃ by over half.", "The gradient at Ni is less sure than the known error says. In our repeats of gradients over 0.3 × 10²¹ V/m² that passed our other checks, our DFT code's and VASP's sizes differed by over a quarter at 17 of 48 sites of Ni and 12 of 44 of Ir, against 4% of all others.", "The gradients are those of the magnetic state, whose order, uneven filling of the orbitals or slight distortion can give a site a gradient or an asymmetry that the structure's symmetry forbids. Where it makes a site's atoms differ, the largest is given. An NQR line leaves out the hyperfine field of that order, which would split it."], "caution": "Some of these results are doubtful; see the notes after them.", "structure": {"cell": {"a": 2.695, "b": 3.72, "c": 8.194}, "sites": [["V", "1a", 0, 0, 0], ["V", "1d", 0.5, 0.5, 0.4807], ["Ni", "1a", 0, 0, 0.3231], ["Pt", "1a", 0, 0, 0.6378], ["Pt", "1d", 0.5, 0.5, 0.1694], ["Pt", "1d", 0.5, 0.5, 0.8349]], "relaxed_in": "r²SCAN", "starting_structure": "a calculated one from the Open Quantum Materials Database"}, "values": {"sites": {"V1": {"Vzz_1e21_V_per_m2": 1.83, "asymmetry": 0.16, "isotope": "51V", "quadrupole_coupling_size_MHz": 2.3, "highest_NQR_line_MHz": 0.493}, "V2": {"Vzz_1e21_V_per_m2": 1.7, "asymmetry": 0.4, "isotope": "51V", "quadrupole_coupling_size_MHz": 2.13, "highest_NQR_line_MHz": 0.45}, "Ni": {"Vzz_1e21_V_per_m2": 1.28, "asymmetry": 0.77, "isotope": "61Ni", "quadrupole_coupling_size_MHz": 5.03, "highest_NQR_line_MHz": 2.75}}}, "ground_state": {"method": "r²SCAN", "program": "our DFT code", "energy_above_hull_meV_per_atom": 24, "magnetic_order": "antiferromagnetic"}, "notes_on_the_results": {"notes": ["By Löwdin's projections, Pt1's d orbitals hold 8.92 electrons, and dxy + dx²−y² − (dxz + dyz)/2 − dz² is +0.01, with z along the axis of Vzz; Pt2's d orbitals hold 8.91 electrons, and dxy + dx²−y² − (dxz + dyz)/2 − dz² is +0.01, with z along the axis of Vzz; Pt3's d orbitals hold 8.93 electrons, and dxy + dx²−y² − (dxz + dyz)/2 − dz² is +0.01, with z along the axis of Vzz. These counts move charge from anions to cations, so they compare only between sites with like neighbours, and to about 0.03 electron. A positive imbalance makes Vzz more positive, but uneven p orbitals, which aren't counted, often outweigh it.", "The gradient at Pt1, Pt2 and Pt3 is what is left of large parts that cancel. In our repeats of gradients over 0.3 × 10²¹ V/m² that passed our other checks, our DFT code's and VASP's sizes differed by over a quarter at 3 of 36 sites of Pd and 12 of 55 of Pt.", "At V1, V2 and Ni, a coarser mesh of k-points may change the gradient by up to a quarter, or by 0.04 × 10²¹ V/m² where it is small.", "Where the asymmetry is near 1, Vzz's sign and axis say little.", "The remaining notes are on the crystal's structure and ground state.", "Only some starts reach its moments, and DFT often gives such a metal moments that the real one lacks, so this one's may not be real."]}, "run_times": {"this_property": ["Our DFT code, r²SCAN single point with electric field gradients, 2 runs (12 atoms, spin-polarised, 800 eV cutoff): 3.6 min (486 k-points) and 5.9 min (1,152 k-points) on 16 vCPUs (AMD EPYC).", "Our DFT code, r²SCAN single point (12 atoms, 486 k-points, spin-polarised): 54 s on 16 vCPUs (AMD EPYC).", "Together these used 2.8 vCPU-hours."]}}